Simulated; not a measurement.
{"formula": "SnS2", "space_group": "R-3m", "property": "electric field gradients and quadrupole couplings", "method": {"name": "r²SCAN+rVV10", "program": "dft", "known_error": "In our tests on 74 crystals, 83 quadrupole couplings of various elements lay typically 10% from the measured ones, and within 25% four times in five, though small ones can be far off."}, "notes": ["The gradients are for atoms at rest. Vzz is the tensor's principal value of largest size. A coupling is the size of eQVzz/h, for the isotope's tabulated quadrupole moment Q (Stone, IAEA, INDC(NDS)-0833, 2021). A site's number counts its element's sites in the structure's order.", "Spin–orbit coupling is left out, which can move the gradients at and beside Sn. In our tests it moved some heavy elements' by next to nothing, and Bi's in Bi₂Se₃ by over half.", "The remaining notes are on the crystal's structure and ground state.", "A crystal with this formula and space group has been made, but this one began from another, predicted structure, and needn't have the same arrangement of atoms.", "The gap in r²SCAN+rVV10 is typically 20 to 30% too narrow, by our tests."], "structure": {"cell": {"a": 3.661, "c": 35.928}, "sites": [["Sn", "6c", 0, 0, 0.0829], ["S", "6c", 0, 0, 0.2097], ["S", "6c", 0, 0, 0.3755]], "relaxed_in": "r²SCAN+rVV10", "starting_structure": "a calculated one from the Open Quantum Materials Database"}, "values": {"sites": {"Sn": {"Vzz_1e21_V_per_m2": 1.05, "asymmetry": 0.0}, "S1": {"Vzz_1e21_V_per_m2": -5.1, "asymmetry": 0.0, "Vzz_axis": "along c", "isotope": "33S", "quadrupole_coupling_size_MHz": 8.55, "highest_NQR_line_MHz": 4.28}, "S2": {"Vzz_1e21_V_per_m2": -4.97, "asymmetry": 0.0, "Vzz_axis": "along c", "isotope": "33S", "quadrupole_coupling_size_MHz": 8.35, "highest_NQR_line_MHz": 4.17}}}, "ground_state": {"method": "r²SCAN+rVV10", "program": "dft", "energy_above_hull_meV_per_atom": 0, "magnetic_order": "none"}, "notes_on_the_results": {"notes": ["By Löwdin's projections, S1's p orbital along the axis of Vzz holds 1.63 electrons, and the two across it 1.46 each on average; S2's p orbital along the axis of Vzz holds 1.63 electrons, and the two across it 1.46 each on average. These counts move charge from anions to cations, so they compare only between sites with like neighbours, and to about 0.03 electron. In our tests an imbalance of under 0.2 electron followed the gradient poorly."]}, "run_times": {"this_property": ["r²SCAN+rVV10 single point with electric field gradients (6 atoms, 338 k-points): 7 s on 4 vCPUs (AMD EPYC).", "r²SCAN+rVV10 single point (6 atoms, 338 k-points): 12 s on 4 vCPUs (AMD EPYC).", "Together these used 76 vCPU-seconds."]}}